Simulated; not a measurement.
{"formula": "Pb3Zn3(TeO6)(PO4)2", "space_group": "P321", "property": "refractive index and optical absorption", "method": {"name": "r²SCAN by independent particles, moved to HSE06's gap, without excitons, local fields, phonons or spin–orbit coupling", "program": "dft", "known_error": "In our tests on 54 crystals with direct gaps over 1.2 eV, it missed the refractive index measured below the gap by 3% on average, while Abbe numbers were about a quarter too high, and absorption near the edge was often only half the measured."}, "notes": ["If p, d or f levels of Pb and Te form a band edge, spin–orbit coupling mixes them, which can brighten a weak or forbidden transition, though not one that parity forbids.", "The onsets share the error of HSE06's gap. In our tests on 56 compounds of Tl, Pb or Bi, HSE06 without spin–orbit coupling missed the measured gap by 0.5 eV on average, and was usually too wide.", "The remaining notes are on the crystal's structure and ground state.", "The gap in r²SCAN is typically 20 to 30% too narrow, by our tests.", "With spin–orbit coupling a gap in r²SCAN is usually too narrow, so it needn't be nearer the real one than the gap without."], "caution": "Some of these results are doubtful; see the notes after them.", "values": {"refractive_index_at_long_wavelengths": 1.9, "electronic_permittivity": 3.62, "refractive_index_at_589_nm": 1.94, "birefringence_at_long_wavelengths": 0.006, "birefringence_at_589_nm": 0.006, "abbe_number": 36, "onset_of_direct_absorption_at_1_per_μm_eV": 5.15, "onset_above_band_gap_eV": 0.44, "onset_of_direct_absorption_at_10_per_μm_eV": 5.51, "direct_absorption_at_589_nm_per_μm": 0, "efficiency_of_an_ideal_solar_cell_0.5_μm_thick_by_direct_absorption_percent": 0.0}, "measured": ["Measured on Pb3Zn3TeO6(PO4)2 (kuksite, Cmmm): refractive index 1.971 (at 589 nm, least principal value).", "Measured on Pb3Zn3TeO6(PO4)2 (kuksite, Cmmm): refractive index 1.981 (at 589 nm, greatest principal value)."], "structure": {"cell": {"a": 8.402, "c": 5.195}, "sites": [["Pb", "3e", 0.4063, 0, 0], ["Zn", "3f", 0.7506, 0, 0.5], ["P", "2d", "1/3", "2/3", 0.4526], ["Te", "1a", 0, 0, 0], ["O", "2d", "1/3", "2/3", 0.7458], ["O", "6g", 0.0923, 0.2165, 0.7883], ["O", "6g", 0.2007, 0.7269, 0.3382]], "relaxed_in": "r²SCAN", "starting_structure": "a measured one from the Crystallography Open Database"}, "ground_state": {"method": "r²SCAN", "program": "dft", "energy_above_hull_meV_per_atom": 0, "magnetic_order": "none"}, "notes_on_the_results": {"notes": ["Every transition is moved up by 0.94 eV, which makes the least direct gap 4.90 eV, as in HSE06. The band gap in HSE06 is 4.70 eV, and without phonons nothing is absorbed between the two.", "The transition across r²SCAN's least direct gap, at A, is forbidden or nearly so: its Kane energy 2|p|²/m is under 0.01 eV. The first transition at that point whose mean Kane energy is 1 eV or more lies 0.21 eV higher.", "The polarisations' onsets lie close together: their spread, from where one reaches 1 per μm to where all do, is 0.04 eV.", "Up to 12 eV, the mean ε₂, smoothed, has peaks of 3.0 at 6.4 eV, 4.8 at 7.4 eV and 4.5 at 8.2 eV.", "Spin–orbit coupling, which is left out, narrows the least direct gap by 0.24 eV, and may move the onsets by as much."]}, "run_times": {"this_property": ["HSE06 single point with band energies (23 atoms, 36 k-points, bands at 5 k-points): 69 s on 16 vCPUs (AMD EPYC).", "r²SCAN single point with independent-particle optics, 2 runs (23 atoms, 72 k-points): 38 s (1 k-point for the optics, 40 empty bands) and 9.8 min (69 empty bands) on 4 vCPUs (AMD EPYC).", "Together these used 60 vCPU-minutes."]}}